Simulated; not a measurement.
{"formula": "RbMgCd3Sb3", "space_group": "Pmm2", "property": "spin–orbit splittings at the band edges", "method": {"name": "r²SCAN with spin–orbit coupling", "program": "dft", "known_error": "In our tests on 11 semiconductors with no atom heavier than tellurium, r²SCAN's split-off energies were typically 5% under the measured ones (in Carrier and Wei, arXiv:cond-mat/0403409), while its gaps are usually too narrow, and its spin splittings have had only one test against measurement (Sakano et al., arXiv:1205.3005)."}, "notes": ["The bands, and so the gap, were made self-consistent with spin–orbit coupling, with no atom moved.", "Coordinates of k are in the reciprocal axes of the conventional cell.", "The remaining notes are on the crystal's structure and ground state.", "The ground state's two gaps alone don't show whether spin–orbit coupling has inverted the bands.", "With spin–orbit coupling a gap in r²SCAN+rVV10 is usually too narrow, unless the bands are inverted, so it needn't be nearer the real one than the gap without."], "caution": "Some of these results are doubtful; see the notes after them.", "values": {"r²SCAN_gap_without_the_coupling_eV": 0.27, "r²SCAN_gap_with_the_coupling_eV": 0.11, "valence_top_at": "near k = (0, 0.01, 0)", "conduction_bottom_at": "Γ", "valence_spin_splitting_meV": 10, "valence_spin_splitting_coefficient_α_eV_Å": 0.4, "conduction_spin_splitting_meV": 0, "conduction_spin_splitting_coefficient_α_eV_Å": 0.21}, "structure": {"cell": {"a": 4.67, "b": 4.684, "c": 11.249}, "sites": [["Rb", "1a", 0, 0, 0], ["Mg", "1c", 0.5, 0, 0.3329], ["Cd", "1b", 0, 0.5, 0.3318], ["Cd", "1b", 0, 0.5, 0.6656], ["Cd", "1c", 0.5, 0, 0.6641], ["Sb", "1a", 0, 0, 0.4951], ["Sb", "1d", 0.5, 0.5, 0.1881], ["Sb", "1d", 0.5, 0.5, 0.8125]], "relaxed_in": "r²SCAN+rVV10", "starting_structure": "a calculated one from the Open Quantum Materials Database"}, "ground_state": {"method": "r²SCAN+rVV10", "program": "dft", "energy_above_hull_meV_per_atom": 5, "magnetic_order": "none"}, "notes_on_the_results": {"notes": ["In so narrow a gap the coupling may have inverted the bands, which this calculation doesn't check.", "r²SCAN's gap with the coupling, 0.11 eV, is well under HSE06's with spin–orbit coupling, 0.30, which can make the spin splittings many times too large.", "Without the coupling, the valence edge at Γ has three levels within 77 meV. With it, the second pair of levels there lies 41 meV lower than the first, and the third 641 meV lower. The closest fit to one threefold level has a split-off energy of 618 meV. That doesn't count as a value, since the coupling may have carried them past the other edge.", "Without the coupling, the conduction edge isn't a threefold level that lies clear of the other bands, so it gets no split-off energy.", "Spins at the valence edge: the band's two branches lie 9.8 meV apart. The edge lies 0.014 Å⁻¹ from Γ, where time reversal makes them meet, and 3.2 meV higher than the band there. Near Γ they part by 2αk, with a linear coefficient α of 0.40 eV Å along [0 1 0] and next to nothing across it. The spins keep mostly to one axis, along [1 0 0]. Their component along it makes up 100% of their squared length, with each direction of k weighted by its splitting squared. Rashba's pattern makes up 45% of the spins' squared length, with the same weights.", "Spins at the conduction edge: the band's two branches lie within 1 meV of each other. Near Γ they part by 2αk, with a linear coefficient α of 0.21 eV Å across [0 0 1] and next to nothing along it. The spins circle round the point at right angles to k, in Rashba's pattern. Their component along any one axis makes up at most 59% of their squared length, with each direction of k weighted by its splitting squared. Rashba's pattern makes up 99% of the spins' squared length, with the same weights.", "The remaining notes are on the crystal's structure and ground state.", "In r²SCAN+rVV10, a gap as narrow as this crystal's is often half the real one, or less."]}, "run_times": {"this_property": ["r²SCAN single point, 2 runs (8 atoms): 4 s (36 k-points) and 8 s (168 k-points) on 4 vCPUs (AMD EPYC).", "r²SCAN single point with band energies (8 atoms, 100 k-points, bands at 118 k-points): 14 s on 16 vCPUs (Intel Xeon).", "r²SCAN single point with band energies, 2 runs (8 atoms, 100 k-points): 6 s (bands at 4 k-points) and 8 s (bands at 22 k-points) on 4 vCPUs (AMD EPYC).", "r²SCAN+SOC single point with band energies (8 atoms, 60 k-points, with a search for the band edges over many further k-points): 2.6 min on 16 vCPUs (Intel Xeon).", "Together these used 47 vCPU-minutes."]}}